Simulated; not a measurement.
{"reaction": "Li(NEt2) → LiH + EtN=CHMe", "what": "β-Hydride elimination from NEt2 in (diethylamido)lithium, in the gas", "ligands": {"NEt2": "diethylamido"}, "about": "Each species is calculated as one uncharged molecule in vacuum, in its lowest form found, whatever its form in a real solid, liquid or vapour. Molecules are chosen to fill series, and some have never been made.", "series": ["β-Hydride elimination from NEt2 in M(NEt2), in the gas", "β-Hydride elimination from X in LiX, in the gas"], "method": {"program": "The DFT code, in Gaussian basis sets, with all electrons and scalar relativity (X2C).", "structures": "Shapes, conformers and spins were searched with the learned potential OrbMol-v2. The lowest few of each spin were then relaxed in PBE0-D3(BJ), which also gave the harmonic vibrations. That used x2c-TZVPPall on C and H, and the energies' basis on other atoms.", "energies": "Single points on those structures, each with a search for lower electronic states, in x2c-TZVPPall (quadruple zeta from K on) with added diffuse functions, and with no counterpoise correction. Open shells are unrestricted, and so is a singlet where that lowers it. Each species has the spin that is lowest in ωB97M-V, which is the main method. ωB97M(2) is a double hybrid.", "CCSD(T)": "On restricted Hartree–Fock orbitals, in x2c-TZVPPall, plus MP2's change on going to x2c-QZVPPall with added diffuse functions. Hf to Hg instead have cc-pwCVTZ-PP and cc-pwCVQZ-PP, with core potentials. The valence is correlated, with any shells just under it, and the rest is frozen. It isn't extrapolated to a complete basis.", "thermal_terms": "An ideal gas at 1 bar, of rigid rotors with PBE0-D3(BJ)'s unscaled harmonic vibrations. The entropy of modes under about 100 cm⁻¹ is damped by Grimme's formula. Only one conformer counts, so entropies and free energies of floppy molecules are rough. All the methods share these terms, and the spin–orbit shift.", "charges_and_bond_orders": "Intrinsic charges and spin populations come from the DFT code's own form of intrinsic atomic orbitals, and bond orders are Wiberg–Mayer indices in similar orbitals.", "spin_orbit_coupling": "Only degenerate radicals' first-order lowering is counted, from their PBE0 orbitals, or for a free atom from the DFT code's built-in PBE atom."}, "check_against_measurements": "This kind of step is unchecked, as the check had no such case. On 16 measured enthalpies of reductive elimination (of H2, CH4, SiH4 or a halogen, mostly from groups 13 and 14), ωB97M-V is off by a mean of 11 kJ/mol (3.7%), and passes the marks that were set beforehand.", "check_of_the_search": "Of 139 random reactions that were searched again, with 2.5 times the effort and other random starts, 0 of 263 species and 2 of 32 saddles came out over 4 kJ/mol lower. The largest fall in a barrier was 41 kJ/mol (13%). The reaction enthalpies moved by a mean of 0.1 kJ/mol (0.04%). That leaves out 1 whose repeat hadn't ended.", "products_less_reactants": {"enthalpy_at_298_K_kJ_per_mol": {"ωB97M-V": 133.7, "PBE0-D3(BJ)": 149.7, "r²SCAN-D4": 142.0, "ωB97M(2)": 137.2, "CCSD(T)": 140.9}, "agreement": "The 5 values agree on its sign. They span 16 kJ/mol, or 12% of ωB97M-V's.", "its_parts_kJ_per_mol": {"ωB97M-V electronic energy": 152.0, "spin–orbit shift": 0.0, "PBE0-D3(BJ) zero-point energy": -22.4, "heating to 298 K": 4.1}, "PBE0-D3(BJ)_entropy_at_298_K_J_per_mol_K": 147, "ωB97M-V_Gibbs_energy_at_1_bar_kJ_per_mol": {"298 K": 90, "500 K": 59, "700 K": 27}, "D3(BJ)_dispersion's_part_of_PBE0's_value_kJ_per_mol": 7.1}, "barrier": {"path": "One step, in the reactant's spin, in which a hydrogen moves from the ligand's β carbon to the centre, through a four-membered ring. No other mechanism was searched, and one may be faster.", "search": "It's the lowest found in 24 tries with the learned potential OrbMol-v2, refined in PBE0-D3(BJ). It was followed downhill to both sides in PBE0-D3(BJ) too.", "check_against_measurements": "This reaction counts as unchecked, as the check had too few cases like it. A check on 9 measured activation energies (of β-hydride elimination from alkyls of B, Al and Ga, and of the decay of SiH4, Si2H6 and GeH4) missed its marks, as only 5 gave a saddle in PBE0. With ωB97M-V added for such saddles, 9 of the same cases give one, and ωB97M-V is off by a mean of 10 kJ/mol (6.3%), and most on Si2H6, whose saddle lies under its products. Its changes between like molecules are 83% off, and too few are clear for a verdict.", "notes": ["In enthalpy the saddle lies below the separate products, so parting those takes more than this barrier."], "from_the_separate_reactants_to_the_saddle_without_tunnelling": {"enthalpy_at_298_K_kJ_per_mol": {"ωB97M-V": 84.5, "PBE0-D3(BJ)": 89.0, "r²SCAN-D4": 80.5, "ωB97M(2)": 89.1, "CCSD(T)": 90.4}, "agreement": "The 5 values agree on its sign. They span 10 kJ/mol, or 12% of ωB97M-V's.", "its_parts_kJ_per_mol": {"ωB97M-V electronic energy": 100.2, "spin–orbit shift": 0.0, "PBE0-D3(BJ) zero-point energy": -15.3, "heating to 298 K": -0.4}, "PBE0-D3(BJ)_entropy_at_298_K_J_per_mol_K": 6, "ωB97M-V_Gibbs_energy_at_1_bar_kJ_per_mol": {"298 K": 83, "500 K": 81, "700 K": 78}, "D3(BJ)_dispersion's_part_of_PBE0's_value_kJ_per_mol": 0.6}, "saddle_in_PBE0-D3(BJ)": {"imaginary_wavenumber_cm⁻¹": 224, "breaking": [{"bond": "C–H", "length_Å": 2.354, "order": 0.16}, {"bond": "Li–N", "length_Å": 1.938, "order": 0.11}], "forming": [{"bond": "Li–H", "length_Å": 1.639, "order": 0.36}], "moving_hydrogen's_intrinsic_charge_e": -0.61, "centre's_intrinsic_charge_e": 0.72, "atoms_Å": "Li 0.000 0.000 0.000; C -2.579 1.056 0.981; C -1.882 1.184 -0.328; N -0.729 1.743 -0.432; C -0.204 1.894 -1.775; C 0.675 3.121 -1.890; H -3.307 1.870 1.069; H -1.881 1.140 1.813; H -3.113 0.110 1.041; H -1.183 -1.062 -0.397; H -2.477 0.960 -1.218; H 0.390 0.995 -2.033; H -1.011 1.923 -2.519; H 1.488 3.085 -1.163; H 1.108 3.197 -2.889; H 0.096 4.025 -1.696"}}, "rates": {"method": "Transition-state theory for this one path, with no tunnelling or recrossing. It's capped where the step or its reverse would outrun the collisions of hard spheres 5 Å across. It's the forward rate alone, in the high-pressure limit, so a small molecule at a reactor's pressure can be far slower, and a surface far faster. The rates aren't checked against measurements, and an error of 10 kJ/mol changes one 8-fold at 300 °C. The methods share their entropies, whose error can be tenfold too, and isn't in the spread.", "200 °C": {"log10_of_the_rate_per_s": {"ωB97M-V": 3.2, "PBE0-D3(BJ)": 1.4, "r²SCAN-D4": 2.3, "ωB97M(2)": 2.8, "CCSD(T)": 2.4}, "spread_across_methods_in_powers_of_ten": 1.8, "in_ωB97M-V": {"set_by": "the products' parting", "ΔH_kJ_per_mol": 134, "log10_of_the_prefactor_of_exp(−ΔH/RT)_per_s": 18.0}}, "300 °C": {"log10_of_the_rate_per_s": {"ωB97M-V": 5.8, "PBE0-D3(BJ)": 4.4, "r²SCAN-D4": 5.1, "ωB97M(2)": 5.4, "CCSD(T)": 5.2}, "spread_across_methods_in_powers_of_ten": 1.5, "in_ωB97M-V": {"set_by": "the saddle", "ΔH_kJ_per_mol": 85, "log10_of_the_prefactor_of_exp(−ΔH/RT)_per_s": 13.6}}, "400 °C": {"log10_of_the_rate_per_s": {"ωB97M-V": 7.1, "PBE0-D3(BJ)": 6.4, "r²SCAN-D4": 7.0, "ωB97M(2)": 6.7, "CCSD(T)": 6.6}, "spread_across_methods_in_powers_of_ten": 0.7, "in_ωB97M-V": {"set_by": "the saddle", "ΔH_kJ_per_mol": 85, "log10_of_the_prefactor_of_exp(−ΔH/RT)_per_s": 13.7}}}, "species": [{"species": "Li(NEt2)", "name": "(diethylamido)lithium", "formula": "C4H10LiN", "spin": "singlet", "starts_relaxed": {"by the learned potential": 32, "by DFT, until clearly higher": 1}, "in_PBE0-D3(BJ)": {"bonds_to_the_centre": [{"ligand": "NEt2", "count": 1, "distances_Å": {"Li–N": 1.752}, "bond_order": 0.3, "relaxed_force_constant_N_per_m": 179, "ligand's_intrinsic_charge_e": -0.88}], "centre's_charge_e": {"intrinsic": 0.88, "Bader": 0.9}, "dipole_moment_D": 4.89, "highest_filled_level_eV": -4.25, "orbital_gap_eV": 3.21, "zero_point_energy_kJ_per_mol": 358.8, "entropy_at_298_K_J_per_mol_K": 354, "strongest_harmonic_infrared_bands_[cm⁻¹,km/mol]": [[1218, 178], [1352, 102], [2867, 245], [2884, 320], [3065, 112]], "atoms_Å": "Li 0.000 0.000 0.000; C -2.244 -1.945 -0.011; C -1.717 -1.727 -1.417; N -0.637 -0.792 -1.428; C -0.139 -0.583 -2.750; C 1.007 0.411 -2.757; H -2.609 -1.003 0.414; H -1.453 -2.338 0.639; H -3.071 -2.657 0.015; H -1.419 -2.710 -1.833; H -2.560 -1.395 -2.056; H 0.216 -1.526 -3.214; H -0.926 -0.210 -3.437; H 1.837 0.046 -2.140; H 1.400 0.583 -3.761; H 0.679 1.380 -2.363"}}, {"species": "LiH", "name": "lithium hydride", "formula": "HLi", "spin": "singlet", "starts_relaxed": {"by the learned potential": 8, "by DFT, until clearly higher": 1}, "in_PBE0-D3(BJ)": {"bonds_to_the_centre": [{"ligand": "H", "count": 1, "distances_Å": {"Li–H": 1.6}, "bond_order": 0.64, "relaxed_force_constant_N_per_m": 103, "ligand's_intrinsic_charge_e": -0.62}], "centre's_charge_e": {"intrinsic": 0.62, "Bader": 0.89}, "dipole_moment_D": 5.76, "highest_filled_level_eV": -5.44, "orbital_gap_eV": 4.33, "zero_point_energy_kJ_per_mol": 8.4, "entropy_at_298_K_J_per_mol_K": 171, "strongest_harmonic_infrared_bands_[cm⁻¹,km/mol]": [[1406, 159]], "atoms_Å": "Li 0.000 0.000 0.000; H -1.571 -0.214 -0.213"}}, {"species": "EtN=CHMe", "name": "N-ethylethanimine", "formula": "C4H9N", "smiles": "CC=NCC", "spin": "singlet"}], "run_times": ["search over shapes, conformers and spins, with the learned potential OrbMol-v2, 3 runs (2 to 16 atoms): 12 to 48 s each on 4 vCPUs (AMD EPYC).", "PBE0-D3(BJ) relaxations and vibrations, in the DFT code, 3 runs (2 to 16 atoms): 7 to 121 s each on 4 vCPUs (AMD EPYC).", "single points in four functionals, with PBE0's charges and bond orders, in the DFT code, 4 runs (2 to 16 atoms): 17 to 160 s each on 4 vCPUs (AMD EPYC).", "CCSD(T) in a triple-zeta basis, and MP2 in a quadruple-zeta one, in the DFT code, 3 runs (14 to 16 atoms): 19 to 69 s each on 16 vCPUs (AMD EPYC).", "CCSD(T) in a triple-zeta basis, and MP2 in a quadruple-zeta one, in the DFT code (2 atoms): 4 s on 4 vCPUs (AMD EPYC).", "search for the saddle point, with the learned potential OrbMol-v2 (16 atoms): 213 s on 4 vCPUs (AMD EPYC).", "PBE0-D3(BJ) saddle search and vibrations, in the DFT code (16 atoms): 208 s on 4 vCPUs (AMD EPYC)."]}